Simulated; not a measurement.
{"formula": "Sr3W2O9", "space_group": "C2/c", "property": "Seebeck coefficient against doping and temperature", "of": {"carriers": "holes"}, "method": {"name": "Boltzmann equation at a constant relaxation time, on r²SCAN's bands with spin–orbit coupling", "program": "The DFT code and BoltzTraP2 26.3.1", "known_error": "In our only tests with gaps over 1 eV in r²SCAN, on three oxides and TiCoSb, whose gaps reach 2.2 eV, it fell short of all 14 measured coefficients, typically by a third. Our checks add no k-points between the lines that a note describes, so a value can occasionally be off by several times what they show, above all where many bands cross near an edge, as in a supercell."}, "notes": ["Each mass is that of one parabolic band with as many holes and the same conductivity or Seebeck coefficient.", "The values without an axis are for grains of all orientations side by side. In so low a symmetry the axes are the conductivity's principal ones, which are found anew at each doping and temperature.", "While one sign of carrier conducts, the coefficient depends on how the relaxation time changes with energy, and not on its length. The second set of values has scattering in proportion to the density of states, which in doped crystals missed measurements by more, nearly always falling short, and sometimes had the wrong sign.", "Doping only moves the Fermi level in the static crystal's bands, which is crude at 10²¹ per cm³. Phonon drag and polarons are left out, and whether the crystal can be so doped or so heated isn't calculated.", "The remaining notes are on the crystal's structure and ground state.", "The measured crystal that matches it was made under high pressure, and may be only metastable at normal pressure.", "In a wide-gap oxide of Ti, V, Nb, Ta, Mo or W, the gap in r²SCAN is typically 0 to 15% below the measured edge of absorption, by our tests."], "caution": "Some of these results are doubtful; see the notes after them.", "values": {"net_doping_per_cm3": [1e+18, 1e+19, 1e+20, 1e+21], "seebeck_coefficient_microvolt_per_K": {"300 K": [726, 528, 330, 135], "600 K": [788, 589, 391, 195], "900 K": [824, 626, 427, 230]}, "seebeck_coefficient_with_scattering_by_density_of_states_microvolt_per_K": {"300 K": [706, 507, 310, 118], "600 K": [768, 569, 371, 175], "900 K": [803, 605, 406, 209]}, "seebeck_coefficient_by_axis_microvolt_per_K": {"best conducting": {"300 K": [719, 520, 323, 135], "600 K": [790, 592, 394, 199], "900 K": [824, 626, 428, 230]}, "second": {"300 K": [723, 525, 325, 113], "600 K": [811, 612, 414, 217], "900 K": [848, 650, 452, 254]}, "third": {"300 K": [748, 549, 351, 156], "600 K": [755, 557, 357, 152], "900 K": [785, 586, 388, 188]}}, "conductivity_over_relaxation_time_1e18_per_ohm_m_s": {"300 K": [0.0071, 0.071, 0.71, 6.3], "600 K": [0.0054, 0.054, 0.54, 5.0], "900 K": [0.0043, 0.043, 0.43, 4.1]}, "conductivity_over_relaxation_time_by_axis_1e18_per_ohm_m_s": {"best conducting": {"300 K": [0.011, 0.11, 1.1, 9.9], "600 K": [0.0085, 0.085, 0.85, 8.0], "900 K": [0.0069, 0.069, 0.68, 6.5]}, "second": {"300 K": [0.0054, 0.054, 0.54, 4.6], "600 K": [0.0042, 0.042, 0.41, 4.0], "900 K": [0.0037, 0.037, 0.37, 3.6]}, "third": {"300 K": [0.0046, 0.046, 0.46, 4.5], "600 K": [0.0036, 0.036, 0.35, 3.0], "900 K": [0.0024, 0.024, 0.24, 2.1]}}, "fermi_level_below_the_valence_band_top_eV": {"300 K": [-0.16, -0.1, -0.04, 0.03], "600 K": [-0.38, -0.26, -0.14, -0.01], "900 K": [-0.61, -0.43, -0.25, -0.06]}, "conductivity_mass_in_electron_masses": {"300 K": [4.0, 4.0, 4.0, 4.4], "600 K": [5.2, 5.2, 5.2, 5.7], "900 K": [6.5, 6.5, 6.5, 6.9]}, "seebeck_mass_in_electron_masses": {"300 K": [6.1, 6.1, 6.0, 5.3], "600 K": [4.9, 4.9, 4.9, 4.6], "900 K": [4.3, 4.3, 4.3, 4.1]}, "highest_power_factor_over_relaxation_time_1e10_W_per_m_K2_s": {"300 K": 12, "600 K": 19, "900 K": 21}, "doping_at_that_power_factor_per_cm3": {"300 K": 6e+20, "600 K": 1e+21, "900 K": 1e+21}, "seebeck_coefficient_at_that_power_factor_microvolt_per_K": {"300 K": 182, "600 K": 195, "900 K": 230}, "gap_of_these_bands_eV": 3.24}, "structure": {"cell": {"a": 9.666, "b": 5.585, "c": 13.778, "beta": 103.15}, "sites": [["Sr", "4e", 0, 0.2405, 0.25], ["Sr", "8f", 0.1036, 0.2517, 0.5629], ["W", "8f", 0.1988, 0.259, 0.844], ["O", "4e", 0, 0.7472, 0.25], ["O", "8f", 0.1163, 0.2061, 0.0906], ["O", "8f", 0.1202, 0.4829, 0.9124], ["O", "8f", 0.158, 0.0075, 0.4061], ["O", "8f", 0.2441, 0.4295, 0.2614]], "relaxed_in": "r²SCAN", "starting_structure": "a measured one from the Crystallography Open Database"}, "ground_state": {"method": "r²SCAN", "program": "dft", "energy_above_hull_meV_per_atom": 17, "magnetic_order": "none"}, "notes_on_the_results": {"notes": ["The bands have a gap of 3.24 eV, against a gap of 3.31 eV without spin–orbit coupling.", "The sums count the calculated bands' states within 1.2 eV of the band edges, with BoltzTraP2's limit on the Fermi function's argument (fd._FD_XMAX) set to 60. For the second set, our script finds the mean squared velocity at each energy in bins of 0.005 meV, on up to eight randomly shifted k-meshes.", "BoltzTraP2 interpolated the bands from 641 k-points that symmetry leaves distinct, and misses further points near the edges by about 1 meV. The crystal's lattice planes lie up to 13.4 Å apart, so each k-point near a band edge was put on a line of 16 across the zone, at right angles to those planes. As a check, the sums were repeated with lines of half as many, and with a Fourier series that is smoother from one line to the next, each time with other random shifts. That changes the given tables of Seebeck coefficients and conductivities by 4% or less, with a coefficient's size taken as at least 86 μV/K and at most 500.", "The highest power factor is sought among the dopings of 10¹⁷ to 10²¹ per cm³ that give the coefficient the carriers' own sign, and leave the Fermi level within 0.5 eV of the gap. At 600 and 900 K it is still rising at one of those limits."]}, "run_times": {"this_property": ["r²SCAN+SOC single point with band energies, 5 runs (28 atoms, 30 k-points): from 48 s (bands at 40 k-points) to 6.0 min (bands at 174 k-points) on 16 vCPUs, summing to 16 min.", "BoltzTraP2, band interpolation and Boltzmann transport, 3 runs (28 atoms, 25 bands): from 25 s (325 irreducible k-points) to 43 s (641 irreducible k-points) on 4 vCPUs (AMD EPYC), summing to 1.8 min.", "Together these used 4.3 vCPU-hours."]}}